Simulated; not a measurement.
{"step": "MoCl2* → MoCl* + Cl*", "face": "Mo₅Si₃(110)", "about": "Part of a network of reactions for the thermal atomic layer deposition of Mo5Si3 on itself. The slab was cut from the crystal at rev-vdW-DF2's lattice (a = 9.661, c = 4.905 Å), and is 6.8 Å thick, with its lowest 39% of atoms held and Si outermost. In rev-vdW-DF2 it had the lowest surface energy of 18 endings of 3 low-index faces that aren't polar, each in its smallest cell, at chemical potentials midway between those of the film's equilibria with its two neighbouring solids. In rev-vdW-DF2's tests of this slab with Cl, CO and an adatom, a finer k-mesh than the energies' moved an energy of adsorption by up to 0.01 eV (0.7%), a wider cell (where the site was the same) by 0.010 eV (0.5%), and more held layers by 0.11 eV (5.8%), where the percentages are of those energies' mean size.", "method": "Plane-wave PAW DFT in our DFT code. rev-vdW-DF2 made the structures and vibrations, from starts that learned potentials proposed, and r²SCAN+rVV10, optB88-vdW and RPBE are single points on those structures. optB88-vdW is close kin to rev-vdW-DF2, so their agreement shows little, and RPBE has no dispersion, so it binds large fragments too weakly. A star marks what is adsorbed. Each fragment is alone in its cell on a clean face, where a film that grows is crowded and rough. Energies are electronic, with no zero-point energy unless they say so. The slab is Mo30Si24, with its lowest 21 atoms held, in a cell of 1.01 nm² by 22.5 Å, with a dipole correction. Its k-mesh is 2×2 shifted for structures and 3×3 for energies, which are extrapolated from a Gaussian smearing of 0.2 eV. Each energy had a search for lower electronic states. rev-vdW-DF2's also tested for a magnet, and the other methods have spin only where it found one. Wavenumbers are with the slab held still, so by the reduced mass the stretch of a bond to one of its atoms is too low, by up to about half where that atom is much the lighter. Reactants and products are each at their lowest found, and apart, from runs that aren't among those timed here. Atoms count as bonded within 1.22 times the sum of their covalent radii plus 0.1 Å, and hollows of different stacking aren't told apart.", "search": "The learned potential PET-MAD began 18 scans and 40 guesses with the bonds half made, and refined the lowest, which it also tried at 24 other places. Another learned potential climbed from 32 copies of the lowest tops. DFT tried 4 of the lowest paths, and a lower one may exist. Moves between sites and conformers are taken to be faster than the step. One calculator jumped between all these structures, which is the likely cause of any warning on its trajectory's energy.", "known_errors": ["Against 15 barriers of small molecules on Ru, Rh, Ir and NiAl, derived from measurements (three are those of functionals that match molecular beams, one of them RPBE), the mean absolute error was 0.41 eV (46% of the mean size) in rev-vdW-DF2, 0.50 (55%) in r²SCAN+rVV10, 0.35 (39%) in optB88-vdW and 0.16 (18%) in RPBE. On average rev-vdW-DF2 put the 7 from the gas 0.56 eV (77%) too low, the 5 splittings on the surface 0.29 eV (31%) too low and the 3 recombinations 0.28 eV (22%) too high. In rev-vdW-DF2, 29 differences between them of over 0.2 eV (0.87 on average) were 58% off, and 86% had the right sign. So rev-vdW-DF2 missed our pass mark (0.2 eV and 25%, with differences under 50% off and 85% right in sign). RPBE met it. Trends between faces are barely tested. No measured case had a halogen, a precursor or a large ligand, or was on Mo or a silicide.", "In all 26 whole reactions that were checked against tabulated enthalpies (of metal halides, carbonyls and RuO₄), all four methods put the way from the gaseous precursor to the film too far uphill, by a mean 1.6 to 1.9 eV a molecule (47% to 57% of the mean size). Their spread doesn't show this error, and how it's shared among the steps is unknown.", "A random 162 steps were searched again on PET-MAD alone, about three times as hard and from another seed. In rev-vdW-DF2 its top was over 0.1 eV lower (about 14% of a typical barrier) in 24, and that much higher in 11. Only 10 of the lower ones were converged saddles that lead to the products, and those were at most 0.5 eV lower.", "As a test of the program alone, VASP made r²SCAN+rVV10 single points on the same structures for 1099 steps of smaller fragments without spin. Its barriers differed from our DFT code's by a mean 0.004 eV (0.6% of their mean size), and by at most 0.03."], "outcome": "The top is a saddle that was converged on DFT's forces, with a negative curvature along its mode. DFT relaxations from its two sides gave the structures before and after it. Those could stop at 0.05 eV/Å, so either may be a shelf and no true minimum.", "top_above_the_reactants_eV": {"rev-vdW-DF2": 1.24, "r²SCAN+rVV10": 1.38, "optB88-vdW": 1.19, "RPBE": 0.89, "range": "0.49 eV, 42% of their mean size (0.19 eV without RPBE)"}, "reaction_energy_eV": {"rev-vdW-DF2": 0.26, "r²SCAN+rVV10": 0.31, "optB88-vdW": 0.2, "RPBE": -0.13, "range": "0.44 eV, 196% of their mean size (0.11 eV without RPBE)", "signs": "differ, but only by RPBE's"}, "rates": {"about": "By transition-state theory, at kT/h over the highest in free energy of the top and the two sides, with no tunnelling, diffusion or count of equivalent paths. Where two fragments meet, a constant is per site, and is to be multiplied by both coverages. The adsorbate's atoms vibrate harmonically on a rigid slab, with imaginary modes and those under 50 cm⁻¹ raised to that, which understates the entropy of what is loosely bound.", "°C": [200, 300, 400], "forward": {"rev-vdW-DF2_zero_point_change_to_the_top_eV": -0.02, "rev-vdW-DF2_prefactor_over_the_top_at_300_°C_per_s": "3.1e+13", "log10_rate_constant_per_s": {"rev-vdW-DF2": [0.5, 2.8, 4.4], "r²SCAN+rVV10": [-1.1, 1.5, 3.3], "optB88-vdW": [1.0, 3.2, 4.7], "RPBE": [4.2, 5.9, 7.0], "range": [5.3, 4.4, 3.7], "range_without_RPBE": [2.1, 1.7, 1.4]}}, "backward": {"rev-vdW-DF2_zero_point_change_to_the_top_eV": -0.01, "rev-vdW-DF2_prefactor_over_the_top_at_300_°C_per_s": "4.3e+12", "log10_rate_constant_per_s": {"rev-vdW-DF2": [2.3, 4.2, 5.4], "r²SCAN+rVV10": [1.3, 3.3, 4.7], "optB88-vdW": [2.2, 4.0, 5.3], "RPBE": [2.0, 3.9, 5.2], "range": [1.0, 0.9, 0.7], "range_without_RPBE": [1.0, 0.9, 0.7]}}}, "in_rev-vdW-DF2": {"apart": {"MoCl2*": "Mo to 3 Mo and 3 Si; Cl to 2 Mo (×2)", "MoCl*": "Mo to 3 Mo and 3 Si", "Cl*": "Cl to 2 Mo"}, "along_the_path": {"before": {"eV_against_the_top_on_the_structures_mesh": -1.02, "parting_Mo1–Cl2_Å": 2.74, "bonded": "Mo to 3 Mo and 3 Si; Cl to 2 Mo"}, "top": {"eV_against_the_top_on_the_structures_mesh": 0.0, "parting_Mo1–Cl2_Å": 3.25, "bonded": "Mo to 3 Mo and 3 Si; Cl to 1 Mo and 1 Si"}, "after": {"eV_against_the_top_on_the_structures_mesh": -0.11, "parting_Mo1–Cl2_Å": 3.62, "bonded": "Mo to 3 Mo and 3 Si; Cl to 1 Mo and 1 Si"}}, "at_the_top": {"bonds_to_the_slab_Å": {"Mo1–Si(s)": [2.41, 2.42, 2.44], "Mo1–Mo(s)": [2.98, 3.0, 3.06], "Cl2–Si(s)": [2.56], "Cl2–Mo(s)": [2.56]}, "own_bonds_Å": {"Mo1–Cl3": 2.27}, "bader_charge_e": -0.52, "bader_charges_e": {"Mo1": 0.55, "Cl2": -0.56, "Cl3": -0.51}, "work_function_eV": {"clean": 4.92, "with_it": 5.41}, "d_band_centre_of_the_bonded_atoms_when_clean_eV": -0.35, "largest_move_of_a_slab_atom_Å": 0.19, "wavenumbers_cm-1": "108i 44 58 93 129 162 212 214 393", "structure_Å": "Mo1 0.00 0.00 0.81; Cl2 -2.39 2.07 1.54; Cl3 -0.16 -0.72 2.96; Mo(s) 0.56 0.61 -2.05; Si(s) -1.10 -1.21 -0.96; Mo(s) -1.98 1.44 -0.91; Mo(s) 1.63 -1.87 -0.98; Si(s) 2.23 0.54 0.06; Si(s) 0.51 2.27 0.07; Si(s) -1.39 3.87 0.01"}}, "run_times": ["a search for a fragment's poses with the learned potential PET-MAD (57 atoms): 472 s on 16 vCPUs (Intel Xeon).", "a search for a step's saddles with the learned potential PET-MAD (57 atoms): 1,251 s on 16 vCPUs (Intel Xeon).", "rev-vdW-DF2 search for a saddle and its ends in our DFT code, with the learned potential PET-MAD choosing the steps, 2 runs (57 atoms): 273 to 1,014 s each on 16 vCPUs (AMD EPYC, Intel Xeon).", "rev-vdW-DF2 relaxation of a slab in our DFT code (54 atoms): 20 s on 16 vCPUs (AMD EPYC).", "rev-vdW-DF2 single point on a slab in our DFT code, with a search for lower electronic states, 3 runs (54 to 57 atoms): 14 to 172 s each on 16 vCPUs (AMD EPYC, Intel Xeon).", "r²SCAN+rVV10 single point on a slab in our DFT code, with a search for lower electronic states, 2 runs (54 to 57 atoms): 75 to 105 s each on 16 vCPUs (AMD EPYC, Intel Xeon).", "optB88-vdW single point on a slab in our DFT code, with a search for lower electronic states, 2 runs (54 to 57 atoms): 19 to 33 s each on 16 vCPUs (AMD EPYC).", "RPBE single point on a slab in our DFT code, with a search for lower electronic states, 2 runs (54 to 57 atoms): 16 to 44 s each on 16 vCPUs (AMD EPYC, Intel Xeon).", "searches for saddles and their ends with a learned potential, and not DFT (57 atoms): 18 s on one shared H100.", "rev-vdW-DF2 force constants of an adsorbate by finite differences in our DFT code (57 atoms): 495 s on 16 vCPUs (Intel Xeon)."]}